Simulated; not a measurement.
{"formula": "FrBiTe2", "space_group": "R-3m", "property": "refractive index and optical absorption", "method": {"name": "r²SCAN with spin–orbit coupling, by independent particles, with the shift that would give HSE06's gap without the coupling, and without excitons, local fields or phonons", "program": "dft", "known_error": "In our tests it missed 15 measured gaps of compounds of Tl, Pb or Bi by 0.4 eV on average, mostly too low, and eight refractive indices were 4% too high."}, "notes": ["Each transition is smeared by 0.1 eV, which limits how well an onset is placed.", "The remaining notes are on the crystal's structure and ground state.", "Rough estimates, from structures that learned potentials relaxed, put some other structures of this formula higher, and DFT didn't calculate them.", "Nearly all the compounds of Fr from which the hull is built are copies of like elements' compounds, so a missing competing phase is likelier than usual.", "Without spin–orbit coupling, the gap in r²SCAN+rVV10 of a compound of Pb, Bi or Po can be far wider than the real one, as it is in PbTe and Bi₂Te₃.", "With spin–orbit coupling a gap in r²SCAN+rVV10 is usually too narrow, so it needn't be nearer the real one than the gap without."], "values": {"refractive_index_at_long_wavelengths": 3.6, "electronic_permittivity": 12.9, "refractive_index_at_589_nm": 4.06, "refractive_index_at_589_nm_by_polarisation": {"across c": 4.12, "along c": 4.03}, "birefringence_at_long_wavelengths": 0.57, "birefringence_at_589_nm": 0.088, "abbe_number": null, "onset_of_direct_absorption_at_1_per_μm_eV": 1.03, "onset_above_band_gap_eV": 0.2, "onset_of_direct_absorption_at_10_per_μm_eV": 1.27, "direct_absorption_at_589_nm_per_μm": 29, "efficiency_of_an_ideal_solar_cell_0.5_μm_thick_by_direct_absorption_percent": 23.4}, "structure": {"cell": {"a": 4.584, "c": 27.202}, "sites": [["Fr", "3a", 0, 0, 0], ["Bi", "3b", 0, 0, 0.5], ["Te", "6c", 0, 0, 0.2305]], "relaxed_in": "r²SCAN+rVV10", "starting_structure": "a guess, made by putting other elements into another crystal's structure, with its cell estimated from like compounds, by learned potentials and a fit to DFT's volumes"}, "ground_state": {"method": "r²SCAN+rVV10", "program": "dft", "energy_above_hull_meV_per_atom": 0, "magnetic_order": "none"}, "notes_on_the_results": {"notes": ["Every transition is moved up by 0.21 eV, which without the coupling would make the least direct gap 1.81 eV, as in HSE06. The coupling narrows r²SCAN's least direct gap by 0.80 eV, to 0.80 eV, which the shift makes 1.01 eV. It narrows r²SCAN's band gap by 0.69 eV, and the same change turns the 1.53 eV in HSE06 into 0.83 eV.", "Some polarisation reaches 1 per μm at 1.01 eV, and at 1.30 eV all of them do, a spread of 0.29 eV. By axis, it is first reached at 1.01 eV across c and 1.30 eV along c.", "Up to 8 eV, the mean ε₂, smoothed by 0.1 eV, has peaks of 18 at 2.7 eV and 14 at 3.9 eV.", "Light of 589 nm lies above the direct gap, so the index there is the real part of a complex one, which we haven't tested and which can change fast with the wavelength. The mean index doesn't rise from 656 nm to 486, where it is 3.96 and 3.93, so it has no Abbe number.", "Sunlight (AM1.5G) offers 52.7 mA/cm² above the band gap of 0.83 eV, of which a film 500 nm thick on a mirror, with no reflection at its front, absorbs 46.5 by direct transitions. With only the radiative loss of a perfect absorber with that gap, a film's efficiency would be 23.4%.", "Without the coupling, by the same functional and shift, absorption would reach 1 per μm at 1.81 eV, which is 0.28 eV above its band gap of 1.53 eV; the spread between polarisations would be 0.17 eV; at 589 nm the absorption would be 12 per μm and the index 4.56; a film's efficiency would be 21.2%."]}, "run_times": {"this_property": ["r²SCAN single point, 2 runs (4 atoms): 4 s (50 k-points) and 11 s (256 k-points) on 4 vCPUs (Intel Xeon).", "r²SCAN single point with band energies, 3 runs (4 atoms, 50 k-points): from 6 s (bands at 19 k-points) to 12 s (bands at 60 k-points) on 4 vCPUs (Intel Xeon), summing to 25 s.", "HSE06 single point with band energies (4 atoms, 100 k-points, bands at 5 k-points): 13 s on 16 vCPUs (Intel Xeon).", "r²SCAN+SOC single point with band energies (4 atoms, 50 k-points, with a search for the band edges over many further k-points): 46 s on 16 vCPUs (Intel Xeon).", "r²SCAN+SOC single point with independent-particle optics (4 atoms, 196 k-points, 12,544-point k-mesh for the optics, 58 empty bands): 14 min on 32 vCPUs (Intel Xeon).", "r²SCAN single point with independent-particle optics (4 atoms, 196 k-points, 12,544-point k-mesh for the optics, 29 empty bands): 1.8 min on 16 vCPUs (Intel Xeon).", "r²SCAN single point with independent-particle optics (4 atoms, 100 k-points, 29 empty bands, k·p interpolation between the k-points): 5.1 min on 4 vCPUs (Intel Xeon).", "Together these used 8.4 vCPU-hours."]}}